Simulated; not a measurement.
{"series": "ZrO2, in a cell of 32 formula units, as a film at +2% strain", "what_changes": "the film's plane", "about": "These values are gathered from the members' own records, and the series may have further members that aren't given here. A pair of members is compared in the methods that have both. The methods disagree on it if two put it in opposite orders, each by more than any stated margin, and it's otherwise too close to tell if one is within that margin. Signs are counted likewise. A percentage is null where the mean size is within the margin. Agreement between methods doesn't show that they're right.", "quantities": [{"quantity": "the monoclinic (P2₁/c) phase's energy over that of the polar phase in the film's named orientation, in meV per formula unit", "methods_and_checks": ["DFT, from structures that the learned potential PET-MAD proposed. Each semilocal functional has its own relaxations, and any other method is a single point on those of r²SCAN+rVV10. A film is a bulk cell, strained from its own composition's stress-free polar phase. This phase takes its lowest orientation on that plane in r²SCAN+rVV10, while the polar one that it's set against isn't turned. The other methods mostly keep that orientation, which needn't be their lowest. The nearest checks against measurements follow, for r²SCAN+rVV10. The tetragonal phase's energy over the monoclinic's at 0 K, against the heats of that change in hot HfO2 and ZrO2: 28% too high on 2 values (mark 30%); the change is 98% off. This missed our marks. Whether the dopants with which one lab found a high remanent polarisation (Y, La, Sr, Ba, Nd, Sm and Er) favour polar over monoclinic HfO2, at 6.25%, more than those with a low one (Al, Ga, In, Mg, Co and Ni): 42 of 42 pairs go the right way. This met our marks. The order within either group wasn't tested. Which way HfO2's phases move with more Y, Sr, Ba, Mg or Ce, against experiment: 5 of 6 go the right way. This met our marks. The wrong one is Mg's."], "members": [{"member": "(001)", "r²SCAN+rVV10": -64.8, "r²SCAN": -81.5, "PBEsol": -83.5, "LDA": -71.6, "HSE06": -100.4, "RPA@r²SCAN": -81.3}, {"member": "(111)", "r²SCAN+rVV10": -13.9, "r²SCAN": -16.3, "PBEsol": -21.0, "LDA": -15.9, "HSE06": -16.4}, {"member": "(011)", "r²SCAN+rVV10": 19.6, "r²SCAN": 23.7, "PBEsol": 13.9, "LDA": 13.6, "HSE06": 28.0}, {"member": "(101)", "r²SCAN+rVV10": 14.2, "r²SCAN": 11.2, "PBEsol": 7.6, "LDA": 13.2, "HSE06": 7.5}], "agreement": {"margin": 2.0, "all methods": {"on_each_member's_sign": {"agree": 4, "disagree": 0}, "on_each_pair's_order": {"agree": 5, "disagree": 0, "too_close_to_tell": 1}}, "r²SCAN against r²SCAN+rVV10": {"on_each_member's_sign": {"agree": 4, "disagree": 0}, "on_each_pair's_order": {"agree": 6, "disagree": 0}, "mean_difference": -4.5, "mean_absolute_difference_as_percent_of_the_mean_size": 23.3, "mean_absolute_difference_in_changes_between_members_as_percent_of_their_mean_size": 22.4}, "PBEsol against r²SCAN+rVV10": {"on_each_member's_sign": {"agree": 4, "disagree": 0}, "on_each_pair's_order": {"agree": 6, "disagree": 0}, "mean_difference": -9.53, "mean_absolute_difference_as_percent_of_the_mean_size": 33.9, "mean_absolute_difference_in_changes_between_members_as_percent_of_their_mean_size": 14.0}, "LDA against r²SCAN+rVV10": {"on_each_member's_sign": {"agree": 4, "disagree": 0}, "on_each_pair's_order": {"agree": 5, "disagree": 0, "too_close_to_tell": 1}, "mean_difference": -3.95, "mean_absolute_difference_as_percent_of_the_mean_size": 14.0, "mean_absolute_difference_in_changes_between_members_as_percent_of_their_mean_size": 7.6}, "HSE06 against r²SCAN+rVV10": {"on_each_member's_sign": {"agree": 4, "disagree": 0}, "on_each_pair's_order": {"agree": 6, "disagree": 0}, "mean_difference": -9.1, "mean_absolute_difference_as_percent_of_the_mean_size": 47.3, "mean_absolute_difference_in_changes_between_members_as_percent_of_their_mean_size": 48.4}}}, {"quantity": "the tetragonal (P4₂/nmc) phase's energy over that of the polar phase in the film's named orientation, in meV per formula unit", "methods_and_checks": ["DFT, from structures that the learned potential PET-MAD proposed. Each semilocal functional has its own relaxations, and any other method is a single point on those of r²SCAN+rVV10. A film is a bulk cell, strained from its own composition's stress-free polar phase. This phase takes its lowest orientation on that plane in r²SCAN+rVV10, while the polar one that it's set against isn't turned. The other methods mostly keep that orientation, which needn't be their lowest. The nearest checks against measurements follow, for r²SCAN+rVV10. The tetragonal phase's energy over the monoclinic's at 0 K, against the heats of that change in hot HfO2 and ZrO2: 28% too high on 2 values (mark 30%); the change is 98% off. This missed our marks. Whether the dopants with which one lab found a high remanent polarisation (Y, La, Sr, Ba, Nd, Sm and Er) favour polar over monoclinic HfO2, at 6.25%, more than those with a low one (Al, Ga, In, Mg, Co and Ni): 42 of 42 pairs go the right way. This met our marks. The order within either group wasn't tested. Which way HfO2's phases move with more Y, Sr, Ba, Mg or Ce, against experiment: 5 of 6 go the right way. This met our marks. The wrong one is Mg's."], "members": [{"member": "(001)", "note": "Its own record lists a doubt. The cell that is listed as tetragonal is so only on average. It has distorted with the cell's own period, and only 0% of the Hf and Zr that could have eight bonds keep them. An undistorted tetragonal phase would lie higher. In PBEsol, the tetragonal phase distorted past our own limits for counting it as that phase. The single point of the tetragonal phase gave no value in RPA.", "r²SCAN+rVV10": -13.9, "r²SCAN": -30.3, "LDA": -19.2, "HSE06": -47.5}, {"member": "(111)", "r²SCAN+rVV10": 19.9, "r²SCAN": 21.9, "PBEsol": 19.9, "LDA": 10.3, "HSE06": 24.1}, {"member": "(011)", "r²SCAN+rVV10": 39.3, "r²SCAN": 37.7, "PBEsol": 40.6, "LDA": 40.4, "HSE06": 40.9}, {"member": "(101)", "r²SCAN+rVV10": 16.8, "r²SCAN": 18.6, "PBEsol": 16.6, "LDA": 6.9, "HSE06": 20.5}], "agreement": {"margin": 2.0, "all methods": {"on_each_member's_sign": {"agree": 4, "disagree": 0}, "on_each_pair's_order": {"agree": 6, "disagree": 0}}, "r²SCAN against r²SCAN+rVV10": {"on_each_member's_sign": {"agree": 4, "disagree": 0}, "on_each_pair's_order": {"agree": 6, "disagree": 0}, "mean_difference": -3.55, "mean_absolute_difference_as_percent_of_the_mean_size": 24.2, "mean_absolute_difference_in_changes_between_members_as_percent_of_their_mean_size": 36.0}, "LDA against r²SCAN+rVV10": {"on_each_member's_sign": {"agree": 4, "disagree": 0}, "on_each_pair's_order": {"agree": 6, "disagree": 0}, "mean_difference": -5.92, "mean_absolute_difference_as_percent_of_the_mean_size": 28.8, "mean_absolute_difference_in_changes_between_members_as_percent_of_their_mean_size": 22.9}, "HSE06 against r²SCAN+rVV10": {"on_each_member's_sign": {"agree": 4, "disagree": 0}, "on_each_pair's_order": {"agree": 6, "disagree": 0}, "mean_difference": -6.02, "mean_absolute_difference_as_percent_of_the_mean_size": 47.9, "mean_absolute_difference_in_changes_between_members_as_percent_of_their_mean_size": 71.0}, "PBEsol against r²SCAN+rVV10": {"on_each_member's_sign": {"agree": 3, "disagree": 0}, "on_each_pair's_order": {"agree": 3, "disagree": 0}, "mean_difference": 0.367, "mean_absolute_difference_as_percent_of_the_mean_size": 2.0, "mean_absolute_difference_in_changes_between_members_as_percent_of_their_mean_size": 6.7}}}, {"quantity": "the best-oriented polar phase's energy over that of the polar phase in the film's named orientation, in meV per formula unit", "methods_and_checks": ["DFT, from structures that the learned potential PET-MAD proposed. Each semilocal functional has its own relaxations, and any other method is a single point on those of r²SCAN+rVV10. A film is a bulk cell, strained from its own composition's stress-free polar phase. This phase takes its lowest orientation on that plane in r²SCAN+rVV10, while the polar one that it's set against isn't turned. The other methods mostly keep that orientation, which needn't be their lowest. The nearest checks against measurements follow, for r²SCAN+rVV10. The tetragonal phase's energy over the monoclinic's at 0 K, against the heats of that change in hot HfO2 and ZrO2: 28% too high on 2 values (mark 30%); the change is 98% off. This missed our marks. Whether the dopants with which one lab found a high remanent polarisation (Y, La, Sr, Ba, Nd, Sm and Er) favour polar over monoclinic HfO2, at 6.25%, more than those with a low one (Al, Ga, In, Mg, Co and Ni): 42 of 42 pairs go the right way. This met our marks. The order within either group wasn't tested. Which way HfO2's phases move with more Y, Sr, Ba, Mg or Ce, against experiment: 5 of 6 go the right way. This met our marks. The wrong one is Mg's."], "members": [{"member": "(001)", "r²SCAN+rVV10": -11.3, "r²SCAN": -11.4, "PBEsol": -10.3, "LDA": -9.6, "HSE06": -12.4, "RPA@r²SCAN": -14.8}, {"member": "(111)", "r²SCAN+rVV10": 0.0, "r²SCAN": 0.0, "PBEsol": 0.0, "LDA": 0.0, "HSE06": 0.0}, {"member": "(011)", "r²SCAN+rVV10": 0.0, "r²SCAN": 0.0, "PBEsol": 0.0, "LDA": 0.0, "HSE06": 0.0}, {"member": "(101)", "r²SCAN+rVV10": 0.0, "r²SCAN": 0.0, "PBEsol": 0.0, "LDA": 0.0, "HSE06": 0.0}], "agreement": {"margin": 2.0, "all methods": {"on_each_member's_sign": {"agree": 1, "disagree": 0, "too_close_to_tell": 3}, "on_each_pair's_order": {"agree": 3, "disagree": 0, "too_close_to_tell": 3}}, "r²SCAN against r²SCAN+rVV10": {"on_each_member's_sign": {"agree": 1, "disagree": 0, "too_close_to_tell": 3}, "on_each_pair's_order": {"agree": 3, "disagree": 0, "too_close_to_tell": 3}, "mean_difference": -0.025, "mean_absolute_difference_as_percent_of_the_mean_size": 0.9, "mean_absolute_difference_in_changes_between_members_as_percent_of_their_mean_size": 0.9}, "PBEsol against r²SCAN+rVV10": {"on_each_member's_sign": {"agree": 1, "disagree": 0, "too_close_to_tell": 3}, "on_each_pair's_order": {"agree": 3, "disagree": 0, "too_close_to_tell": 3}, "mean_difference": 0.25, "mean_absolute_difference_as_percent_of_the_mean_size": 8.8, "mean_absolute_difference_in_changes_between_members_as_percent_of_their_mean_size": 8.8}, "LDA against r²SCAN+rVV10": {"on_each_member's_sign": {"agree": 1, "disagree": 0, "too_close_to_tell": 3}, "on_each_pair's_order": {"agree": 3, "disagree": 0, "too_close_to_tell": 3}, "mean_difference": 0.425, "mean_absolute_difference_as_percent_of_the_mean_size": 15.0, "mean_absolute_difference_in_changes_between_members_as_percent_of_their_mean_size": 15.0}, "HSE06 against r²SCAN+rVV10": {"on_each_member's_sign": {"agree": 1, "disagree": 0, "too_close_to_tell": 3}, "on_each_pair's_order": {"agree": 3, "disagree": 0, "too_close_to_tell": 3}, "mean_difference": -0.275, "mean_absolute_difference_as_percent_of_the_mean_size": 9.7, "mean_absolute_difference_in_changes_between_members_as_percent_of_their_mean_size": 9.7}}}, {"quantity": "the polar phase's gap, in eV", "methods_and_checks": ["DFT, from structures that the learned potential PET-MAD proposed. Each semilocal functional has its own relaxations, and any other method is a single point on those of r²SCAN+rVV10. A film is a bulk cell, strained from its own composition's stress-free polar phase. The gap counts a defect's level. The nearest checks against measurements follow. The HSE06 gap, against a film of Hf0.5Zr0.5O2: 6% too high on 1 value (mark 10%). This met our marks."], "members": [{"member": "(001)", "r²SCAN+rVV10": 4.4, "r²SCAN": 4.44, "PBEsol": 3.88, "LDA": 3.87, "HSE06": 5.52, "G₀W₀@r²SCAN": 5.74}, {"member": "(111)", "r²SCAN+rVV10": 4.38, "r²SCAN": 4.41, "PBEsol": 3.86, "LDA": 3.86, "HSE06": 5.5}, {"member": "(011)", "r²SCAN+rVV10": 4.35, "r²SCAN": 4.39, "PBEsol": 3.82, "LDA": 3.82, "HSE06": 5.47}, {"member": "(101)", "r²SCAN+rVV10": 4.34, "r²SCAN": 4.36, "PBEsol": 3.81, "LDA": 3.82, "HSE06": 5.48}], "agreement": {"margin": 0.03, "all methods": {"on_each_member's_sign": {"agree": 4, "disagree": 0}, "on_each_pair's_order": {"agree": 2, "disagree": 0, "too_close_to_tell": 4}}, "r²SCAN against r²SCAN+rVV10": {"on_each_member's_sign": {"agree": 4, "disagree": 0}, "on_each_pair's_order": {"agree": 3, "disagree": 0, "too_close_to_tell": 3}, "mean_difference": 0.0325, "mean_absolute_difference_as_percent_of_the_mean_size": 0.7, "mean_absolute_difference_in_changes_between_members_as_percent_of_their_mean_size": 33.3}, "PBEsol against r²SCAN+rVV10": {"on_each_member's_sign": {"agree": 4, "disagree": 0}, "on_each_pair's_order": {"agree": 3, "disagree": 0, "too_close_to_tell": 3}, "mean_difference": -0.525, "mean_absolute_difference_as_percent_of_the_mean_size": 12.0, "mean_absolute_difference_in_changes_between_members_as_percent_of_their_mean_size": 19.0}, "LDA against r²SCAN+rVV10": {"on_each_member's_sign": {"agree": 4, "disagree": 0}, "on_each_pair's_order": {"agree": 3, "disagree": 0, "too_close_to_tell": 3}, "mean_difference": -0.525, "mean_absolute_difference_as_percent_of_the_mean_size": 12.0, "mean_absolute_difference_in_changes_between_members_as_percent_of_their_mean_size": 19.0}, "HSE06 against r²SCAN+rVV10": {"on_each_member's_sign": {"agree": 4, "disagree": 0}, "on_each_pair's_order": {"agree": 2, "disagree": 0, "too_close_to_tell": 4}, "mean_difference": 1.12, "mean_absolute_difference_as_percent_of_the_mean_size": 25.8, "mean_absolute_difference_in_changes_between_members_as_percent_of_their_mean_size": 28.6}}}, {"quantity": "the barrier to uniform reversal by the tetragonal structure, in meV per formula unit", "methods_and_checks": ["DFT, from structures that the learned potential PET-MAD proposed. Each semilocal functional has its own relaxations, and any other method is a single point on those of r²SCAN+rVV10. A film is a bulk cell, strained from its own composition's stress-free polar phase. A barrier is its top over the starting state, so it leaves out the larger climb from any lower structure on the way. Barriers have no measured values. The nearest checks against measurements follow, for r²SCAN+rVV10. The steepest slope of a uniform reversal's energy against its polarisation, on the route where it's least, against the coercive fields along c of (111) HfO2 films with Ce, Y or Zr: 7.7 times as large on 5 values (mark 50%). This missed our marks. Films switch by nuclei and moving walls."], "members": [{"member": "(001)", "note": "Its own record lists a doubt. In r²SCAN the band by the tetragonal structure falls into another phase, and has its top between two forms of that, so its top (31.4 meV per formula unit) isn't counted as this route's barrier. In PBEsol the band by the tetragonal structure falls into another phase, and has its top between two forms of that, so its top (40.5 meV per formula unit) isn't counted as this route's barrier.", "r²SCAN+rVV10": 40.3, "LDA": 45.2, "HSE06": 41.1, "RPA@r²SCAN": 47.7}, {"member": "(111)", "r²SCAN+rVV10": 29.3, "r²SCAN": 27.6, "PBEsol": 29.3, "LDA": 28.4, "HSE06": 27.6}, {"member": "(011)", "r²SCAN+rVV10": 43.6, "r²SCAN": 40.5, "PBEsol": 45.4, "LDA": 47.3, "HSE06": 41.9}, {"member": "(101)", "r²SCAN+rVV10": 26.4, "r²SCAN": 24.0, "PBEsol": 26.1, "LDA": 25.4, "HSE06": 23.8}], "agreement": {"margin": 2.0, "all methods": {"on_each_member's_sign": {"agree": 4, "disagree": 0}, "on_each_pair's_order": {"agree": 5, "disagree": 0, "too_close_to_tell": 1}}, "LDA against r²SCAN+rVV10": {"on_each_member's_sign": {"agree": 4, "disagree": 0}, "on_each_pair's_order": {"agree": 6, "disagree": 0}, "mean_difference": 1.67, "mean_absolute_difference_as_percent_of_the_mean_size": 7.5, "mean_absolute_difference_in_changes_between_members_as_percent_of_their_mean_size": 35.6}, "HSE06 against r²SCAN+rVV10": {"on_each_member's_sign": {"agree": 4, "disagree": 0}, "on_each_pair's_order": {"agree": 5, "disagree": 0, "too_close_to_tell": 1}, "mean_difference": -1.3, "mean_absolute_difference_as_percent_of_the_mean_size": 4.9, "mean_absolute_difference_in_changes_between_members_as_percent_of_their_mean_size": 16.3}, "r²SCAN against r²SCAN+rVV10": {"on_each_member's_sign": {"agree": 3, "disagree": 0}, "on_each_pair's_order": {"agree": 3, "disagree": 0}, "mean_difference": -2.4, "mean_absolute_difference_as_percent_of_the_mean_size": 7.3, "mean_absolute_difference_in_changes_between_members_as_percent_of_their_mean_size": 8.1}, "PBEsol against r²SCAN+rVV10": {"on_each_member's_sign": {"agree": 3, "disagree": 0}, "on_each_pair's_order": {"agree": 3, "disagree": 0}, "mean_difference": 0.5, "mean_absolute_difference_as_percent_of_the_mean_size": 2.1, "mean_absolute_difference_in_changes_between_members_as_percent_of_their_mean_size": 12.2}}}, {"quantity": "the barrier to uniform reversal across the cation planes, in meV per formula unit", "methods_and_checks": ["DFT, from structures that the learned potential PET-MAD proposed. Each semilocal functional has its own relaxations, and any other method is a single point on those of r²SCAN+rVV10. A film is a bulk cell, strained from its own composition's stress-free polar phase. A barrier is its top over the starting state, so it leaves out the larger climb from any lower structure on the way. Barriers have no measured values. The nearest checks against measurements follow, for r²SCAN+rVV10. The steepest slope of a uniform reversal's energy against its polarisation, on the route where it's least, against the coercive fields along c of (111) HfO2 films with Ce, Y or Zr: 7.7 times as large on 5 values (mark 50%). This missed our marks. Films switch by nuclei and moving walls."], "members": [{"member": "(001)", "r²SCAN+rVV10": 137.0, "r²SCAN": 157.2, "PBEsol": 140.4, "LDA": 126.2, "HSE06": 180.5, "RPA@r²SCAN": 146.0}, {"member": "(111)", "r²SCAN+rVV10": 149.7, "r²SCAN": 162.0, "PBEsol": 153.0, "LDA": 153.9, "HSE06": 182.6}, {"member": "(011)", "r²SCAN+rVV10": 131.6, "r²SCAN": 145.6, "PBEsol": 134.9, "LDA": 132.3, "HSE06": 166.3}, {"member": "(101)", "r²SCAN+rVV10": 162.6, "r²SCAN": 175.0, "PBEsol": 165.7, "LDA": 165.1, "HSE06": 196.8}], "agreement": {"margin": 2.0, "all methods": {"on_each_member's_sign": {"agree": 4, "disagree": 0}, "on_each_pair's_order": {"agree": 5, "disagree": 1}}, "r²SCAN against r²SCAN+rVV10": {"on_each_member's_sign": {"agree": 4, "disagree": 0}, "on_each_pair's_order": {"agree": 6, "disagree": 0}, "mean_difference": 14.7, "mean_absolute_difference_as_percent_of_the_mean_size": 10.1, "mean_absolute_difference_in_changes_between_members_as_percent_of_their_mean_size": 23.9}, "PBEsol against r²SCAN+rVV10": {"on_each_member's_sign": {"agree": 4, "disagree": 0}, "on_each_pair's_order": {"agree": 6, "disagree": 0}, "mean_difference": 3.28, "mean_absolute_difference_as_percent_of_the_mean_size": 2.3, "mean_absolute_difference_in_changes_between_members_as_percent_of_their_mean_size": 0.9}, "LDA against r²SCAN+rVV10": {"on_each_member's_sign": {"agree": 4, "disagree": 0}, "on_each_pair's_order": {"agree": 5, "disagree": 1}, "mean_difference": -0.85, "mean_absolute_difference_as_percent_of_the_mean_size": 3.1, "mean_absolute_difference_in_changes_between_members_as_percent_of_their_mean_size": 44.3}, "HSE06 against r²SCAN+rVV10": {"on_each_member's_sign": {"agree": 4, "disagree": 0}, "on_each_pair's_order": {"agree": 6, "disagree": 0}, "mean_difference": 36.3, "mean_absolute_difference_as_percent_of_the_mean_size": 25.0, "mean_absolute_difference_in_changes_between_members_as_percent_of_their_mean_size": 30.6}}}, {"quantity": "the barrier on the lowest free path found, in meV per formula unit", "methods_and_checks": ["DFT, from structures that the learned potential PET-MAD proposed. Each semilocal functional has its own relaxations, and any other method is a single point on those of r²SCAN+rVV10. A film is a bulk cell, strained from its own composition's stress-free polar phase. A barrier is its top over the starting state, so it leaves out the larger climb from any lower structure on the way. On a free path the rows of atoms needn't reverse in step, so its barrier depends on the cell's size. The main method is r²SCAN+rVV10. The other methods have only the saddle that is highest in the main one. Barriers have no measured values. The nearest checks against measurements follow, for r²SCAN+rVV10. The steepest slope of a uniform reversal's energy against its polarisation, on the route where it's least, against the coercive fields along c of (111) HfO2 films with Ce, Y or Zr: 7.7 times as large on 5 values (mark 50%). This missed our marks. Films switch by nuclei and moving walls."], "members": [{"member": "(001)", "note": "No value, for a reason that its own record gives."}, {"member": "(111)", "r²SCAN+rVV10": 26.0, "r²SCAN": 24.4, "PBEsol": 25.5, "LDA": 24.6, "HSE06": 24.2}, {"member": "(011)", "r²SCAN+rVV10": 23.2, "r²SCAN": 25.8, "PBEsol": 21.9, "LDA": 21.6, "HSE06": 29.0}, {"member": "(101)", "note": "Its rows are in step at its top.", "r²SCAN+rVV10": 25.9, "r²SCAN": 23.6, "PBEsol": 25.5, "LDA": 24.5, "HSE06": 23.3}], "agreement": {"margin": 2.0, "all methods": {"on_each_member's_sign": {"agree": 3, "disagree": 0}, "on_each_pair's_order": {"agree": 0, "disagree": 2, "too_close_to_tell": 1}}, "r²SCAN against r²SCAN+rVV10": {"on_each_member's_sign": {"agree": 3, "disagree": 0}, "on_each_pair's_order": {"agree": 0, "disagree": 1, "too_close_to_tell": 2}, "mean_difference": -0.433, "mean_absolute_difference_as_percent_of_the_mean_size": 8.7, "mean_absolute_difference_in_changes_between_members_as_percent_of_their_mean_size": null}, "PBEsol against r²SCAN+rVV10": {"on_each_member's_sign": {"agree": 3, "disagree": 0}, "on_each_pair's_order": {"agree": 2, "disagree": 0, "too_close_to_tell": 1}, "mean_difference": -0.733, "mean_absolute_difference_as_percent_of_the_mean_size": 2.9, "mean_absolute_difference_in_changes_between_members_as_percent_of_their_mean_size": null}, "LDA against r²SCAN+rVV10": {"on_each_member's_sign": {"agree": 3, "disagree": 0}, "on_each_pair's_order": {"agree": 2, "disagree": 0, "too_close_to_tell": 1}, "mean_difference": -1.47, "mean_absolute_difference_as_percent_of_the_mean_size": 5.9, "mean_absolute_difference_in_changes_between_members_as_percent_of_their_mean_size": null}, "HSE06 against r²SCAN+rVV10": {"on_each_member's_sign": {"agree": 3, "disagree": 0}, "on_each_pair's_order": {"agree": 0, "disagree": 2, "too_close_to_tell": 1}, "mean_difference": 0.467, "mean_absolute_difference_as_percent_of_the_mean_size": 13.6, "mean_absolute_difference_in_changes_between_members_as_percent_of_their_mean_size": null}}}, {"quantity": "the polarisation that reverses by the tetragonal structure, in μC/cm²", "methods_and_checks": ["DFT, from structures that the learned potential PET-MAD proposed. Each semilocal functional has its own relaxations, and any other method is a single point on those of r²SCAN+rVV10. A film is a bulk cell, strained from its own composition's stress-free polar phase. The nearest checks against measurements follow, for r²SCAN+rVV10. The polarisation by the tetragonal route, against spontaneous ones inferred from Y-doped HfO2 films: 12% off on 3 values (mark 20%). This met our marks. That polarisation, against √3 times the remanent one of (111) HfO2 films with Ce, Y or Zr: 2.1 times as large on 5 values (mark 20%); the changes are 46% off; 2 of 2 go the right way. This missed our marks. A remanent value counts only the part of a film that is polar and switches."], "members": [{"member": "(001)", "r²SCAN+rVV10": 45.5, "r²SCAN": 42.7, "PBEsol": 46.5, "LDA": 50.2}, {"member": "(111)", "r²SCAN+rVV10": 47.6, "r²SCAN": 45.0, "PBEsol": 48.6, "LDA": 51.2}, {"member": "(011)", "r²SCAN+rVV10": 47.7, "r²SCAN": 44.9, "PBEsol": 48.8, "LDA": 51.9}, {"member": "(101)", "r²SCAN+rVV10": 47.4, "r²SCAN": 44.8, "PBEsol": 48.3, "LDA": 50.8}], "agreement": {"margin": 0.3, "all methods": {"on_each_member's_sign": {"agree": 4, "disagree": 0}, "on_each_pair's_order": {"agree": 3, "disagree": 0, "too_close_to_tell": 3}}, "r²SCAN against r²SCAN+rVV10": {"on_each_member's_sign": {"agree": 4, "disagree": 0}, "on_each_pair's_order": {"agree": 3, "disagree": 0, "too_close_to_tell": 3}, "mean_difference": -2.7, "mean_absolute_difference_as_percent_of_the_mean_size": 5.7, "mean_absolute_difference_in_changes_between_members_as_percent_of_their_mean_size": 11.8}, "PBEsol against r²SCAN+rVV10": {"on_each_member's_sign": {"agree": 4, "disagree": 0}, "on_each_pair's_order": {"agree": 3, "disagree": 0, "too_close_to_tell": 3}, "mean_difference": 1.0, "mean_absolute_difference_as_percent_of_the_mean_size": 2.1, "mean_absolute_difference_in_changes_between_members_as_percent_of_their_mean_size": 8.8}, "LDA against r²SCAN+rVV10": {"on_each_member's_sign": {"agree": 4, "disagree": 0}, "on_each_pair's_order": {"agree": 3, "disagree": 0, "too_close_to_tell": 3}, "mean_difference": 3.97, "mean_absolute_difference_as_percent_of_the_mean_size": 8.4, "mean_absolute_difference_in_changes_between_members_as_percent_of_their_mean_size": 66.2}}}, {"quantity": "the polarisation that reverses across the cation planes, in μC/cm²", "methods_and_checks": ["DFT, from structures that the learned potential PET-MAD proposed. Each semilocal functional has its own relaxations, and any other method is a single point on those of r²SCAN+rVV10. A film is a bulk cell, strained from its own composition's stress-free polar phase. The nearest checks against measurements follow, for r²SCAN+rVV10. The polarisation by the tetragonal route, against spontaneous ones inferred from Y-doped HfO2 films: 12% off on 3 values (mark 20%). This met our marks. That polarisation, against √3 times the remanent one of (111) HfO2 films with Ce, Y or Zr: 2.1 times as large on 5 values (mark 20%); the changes are 46% off; 2 of 2 go the right way. This missed our marks. A remanent value counts only the part of a film that is polar and switches."], "members": [{"member": "(001)", "r²SCAN+rVV10": 70.0, "r²SCAN": 72.2, "PBEsol": 69.5, "LDA": 67.5}, {"member": "(111)", "r²SCAN+rVV10": 70.5, "r²SCAN": 72.5, "PBEsol": 70.2, "LDA": 69.4}, {"member": "(011)", "r²SCAN+rVV10": 70.0, "r²SCAN": 72.2, "PBEsol": 69.5, "LDA": 68.2}, {"member": "(101)", "r²SCAN+rVV10": 70.2, "r²SCAN": 72.2, "PBEsol": 69.9, "LDA": 69.3}], "agreement": {"margin": 0.3, "all methods": {"on_each_member's_sign": {"agree": 4, "disagree": 0}, "on_each_pair's_order": {"agree": 0, "disagree": 0, "too_close_to_tell": 6}}, "r²SCAN against r²SCAN+rVV10": {"on_each_member's_sign": {"agree": 4, "disagree": 0}, "on_each_pair's_order": {"agree": 0, "disagree": 0, "too_close_to_tell": 6}, "mean_difference": 2.1, "mean_absolute_difference_as_percent_of_the_mean_size": 3.0, "mean_absolute_difference_in_changes_between_members_as_percent_of_their_mean_size": null}, "PBEsol against r²SCAN+rVV10": {"on_each_member's_sign": {"agree": 4, "disagree": 0}, "on_each_pair's_order": {"agree": 2, "disagree": 0, "too_close_to_tell": 4}, "mean_difference": -0.4, "mean_absolute_difference_as_percent_of_the_mean_size": 0.6, "mean_absolute_difference_in_changes_between_members_as_percent_of_their_mean_size": null}, "LDA against r²SCAN+rVV10": {"on_each_member's_sign": {"agree": 4, "disagree": 0}, "on_each_pair's_order": {"agree": 2, "disagree": 0, "too_close_to_tell": 4}, "mean_difference": -1.57, "mean_absolute_difference_as_percent_of_the_mean_size": 2.2, "mean_absolute_difference_in_changes_between_members_as_percent_of_their_mean_size": null}}}]}